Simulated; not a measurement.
{"formula": "CsCu5S3", "space_group": "Pmma", "property": "electric field gradients and quadrupole couplings", "method": {"name": "r²SCAN", "program": "dft", "known_error": "In our tests on 74 crystals, 83 quadrupole couplings of various elements lay typically 10% from the measured ones, and within 25% four times in five, though small ones can be far off."}, "notes": ["The gradients are for atoms at rest. Vzz is the tensor's principal value of largest size. A coupling is the size of eQVzz/h, for the isotope's tabulated quadrupole moment Q (Stone, IAEA, INDC(NDS)-0833, 2021). A site's number counts its element's sites in the structure's order.", "The remaining notes are on the crystal's structure and ground state.", "r²SCAN puts Cu's and Ag's filled d levels too high, so such a compound's gap is typically 0.6 to 1.1 eV too narrow, and can close."], "caution": "Some of these results are doubtful; see the notes after them.", "values": {"sites": {"Cs": {"Vzz_1e21_V_per_m2": 8.72, "asymmetry": 0.12, "isotope": "133Cs", "quadrupole_coupling_size_MHz": 0.723, "highest_NQR_line_MHz": 0.155}, "Cu1": {"Vzz_1e21_V_per_m2": -8.19, "asymmetry": 0.26, "Vzz_axis": "along a", "isotope": "63Cu", "quadrupole_coupling_size_MHz": 43.6, "highest_NQR_line_MHz": 22.0}, "Cu2": {"Vzz_1e21_V_per_m2": 6.33, "asymmetry": 0.4, "Vzz_axis": "at 82° to its shortest bond (to S)", "isotope": "63Cu", "quadrupole_coupling_size_MHz": 33.7, "highest_NQR_line_MHz": 17.3}, "Cu3": {"Vzz_1e21_V_per_m2": 4.41, "asymmetry": 0.47, "Vzz_axis": "at 78° to its shortest bond (to S)", "isotope": "63Cu", "quadrupole_coupling_size_MHz": 23.4, "highest_NQR_line_MHz": 12.1}, "S1": {"Vzz_1e21_V_per_m2": -5.15, "asymmetry": 0.21, "isotope": "33S", "quadrupole_coupling_size_MHz": 8.65, "highest_NQR_line_MHz": 4.35}, "S2": {"Vzz_1e21_V_per_m2": -2.39, "asymmetry": 0.8, "isotope": "33S", "quadrupole_coupling_size_MHz": 4.01, "highest_NQR_line_MHz": 2.21}}}, "structure": {"cell": {"a": 9.584, "b": 3.884, "c": 9.055}, "sites": [["Cs", "2e", 0.25, 0, 0.0566], ["Cu", "2f", 0.25, 0.5, 0.7124], ["Cu", "4i", 0.0807, 0, 0.6344], ["Cu", "4j", 0.1126, 0.5, 0.4241], ["S", "2e", 0.25, 0, 0.4535], ["S", "4j", 0.0294, 0.5, 0.7752]], "relaxed_in": "r²SCAN", "starting_structure": "a measured one from the Crystallography Open Database"}, "ground_state": {"method": "r²SCAN", "program": "dft", "energy_above_hull_meV_per_atom": 11, "magnetic_order": "none"}, "notes_on_the_results": {"notes": ["By Löwdin's projections, Cu1's d orbitals hold 9.79 electrons, and dxy + dx²−y² − (dxz + dyz)/2 − dz² is +0.11, with z along the axis of Vzz; Cu2's d orbitals hold 9.80 electrons, and dxy + dx²−y² − (dxz + dyz)/2 − dz² is −0.02, with z along the axis of Vzz; Cu3's d orbitals hold 9.80 electrons, and dxy + dx²−y² − (dxz + dyz)/2 − dz² is −0.02, with z along the axis of Vzz. These counts move charge from anions to cations, so they compare only between sites with like neighbours, and to about 0.03 electron. A positive imbalance makes Vzz more positive, but uneven p orbitals, which aren't counted, often outweigh it.", "Where the asymmetry is near 1, Vzz's sign and axis say little.", "The remaining notes are on the crystal's structure and ground state.", "An estimate puts this formula's other structure higher. It rests on a stored DFT result in the DFT code's r²SCAN+rVV10, shifted by a fit to the scale of the DFT code's r²SCAN. Only the shift depends on a structure that a learned potential relaxed."]}, "run_times": {"this_property": ["r²SCAN single point with electric field gradients (18 atoms, 126 k-points): 43 s on 4 vCPUs (AMD EPYC).", "r²SCAN single point (18 atoms, 126 k-points): 50 s on 4 vCPUs (AMD EPYC).", "Together these used 6.2 vCPU-minutes."]}}